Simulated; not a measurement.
{"formula": "Cs2Cu2AuI6", "space_group": "C2/m", "property": "orbital make-up of the electronic states", "method": {"name": "r²SCAN+rVV10, with Löwdin's projections of the states", "program": "our DFT code", "known_error": "In our tests on 61 crystals, our DFT code and VASP agreed within 0.05 eV on a centre and 1 point on a share nine times in ten, but another choice of orbitals often changes a share by 10 to 60% of itself, and typically moves a centre by 0.1 eV, or by 0.3 for an early metal's d and 0.7 for a metal's p."}, "notes": ["Our DFT code projects the states on free atoms' orbitals, made orthogonal by Löwdin's method, and our own script averages over energy, so counts and shares are approximate.", "A shell's centre is the mean energy of the middle 80% of its filled states, over all its element's atoms, and its marks are the means around their 10% and 90% points. Its count includes its share of the bonds, so a formally empty shell has one too.", "Energies are from the valence-band top, and states are counted down to −12 eV, or −17 for Cs 5p and I 5p. A shell may have gaps between its marks, so its centre is a mean and needn't be a level. Weight in a distant band can pull a mark far out, and the centre too.", "The shares of the highest filled and the lowest empty state are means over any states that are degenerate with them. Those within 0.3 eV can differ, since a flatter band nearby can outweigh that state.", "The rest of the states lies in shells that aren't named, such as most elements' outer s, or in no orbital, as between the atoms. Most metals' empty p shells aren't projected on, so their neighbours' counts and shares take in part of that weight.", "The empty d shell of Cs isn't projected on, so the other atoms' shares take in part of that weight.", "These states are calculated without spin–orbit coupling, which would split Au 5d, Cs 5p and I 5p.", "The remaining notes are on the crystal's structure and ground state.", "r²SCAN binds monovalent Cu in halides too weakly against divalent Cu and the metal, by 0.3 to 0.5 eV for each Cu atom in our tests against measurement. So it makes the real CuCl, CuBr and CuI unstable, and halides with less Cu too stable.", "r²SCAN+rVV10 can choose the wrong magnetic order, or give one to a crystal that really has none."], "caution": "The crystal's structure or ground state is in some doubt; see the notes after the results.", "structure": {"cell": {"a": 15.382, "b": 7.865, "c": 6.825, "beta": 96.3}, "sites": [["Cs", "4i", 0.1924, 0, 0.7238], ["Cu", "4i", 0.4773, 0, 0.2918], ["Au", "2a", 0, 0, 0], ["I", "4i", 0.3139, 0, 0.2478], ["I", "8j", 0.0739, 0.2442, 0.259]], "relaxed_in": "r²SCAN+rVV10", "starting_structure": "a calculated one from the Alexandria database"}, "values": {"filled_shells": {"Cs 5p": {"electrons_per_atom": 6.0, "centre_eV": -8.46, "lower_mark_eV": -8.5, "upper_mark_eV": -8.4}, "Cu 3d": {"electrons_per_atom": 9.8, "centre_eV": -1.66, "lower_mark_eV": -3.0, "upper_mark_eV": -0.7}, "Au 5d": {"electrons_per_atom": 9.6, "centre_eV": -4.21, "lower_mark_eV": -5.5, "upper_mark_eV": -2.6}, "I 5p": {"electrons_per_atom": 5.4, "centre_eV": -2.6, "lower_mark_eV": -4.7, "upper_mark_eV": -0.9}}, "shares_within_0.3_eV_of_the_valence_band_top_percent": {"I 5p": 62, "Cu 3d": 17, "Au 5d": 16, "the rest": 5}, "shares_within_0.3_eV_of_the_conduction_band_bottom_percent": {"I 5p": 65, "Au 5d": 19, "Cu 3d": 13, "the rest": 4}, "shares_of_the_highest_filled_state_percent": {"I 5p": 63, "Cu 3d": 17, "Au 5d": 16, "the rest": 4}, "shares_of_the_lowest_empty_state_percent": {"I 5p": 61, "Au 5d": 20, "Cu 3d": 13, "the rest": 6}}, "ground_state": {"method": "r²SCAN+rVV10", "program": "our DFT code", "energy_above_hull_meV_per_atom": 64, "magnetic_order": "antiferromagnetic"}, "notes_on_the_results": {"notes": ["The highest energy at which Cs 5p holds most of the states is −8.36 eV, and the next band begins 2.25 eV above that.", "The remaining notes are on the crystal's structure and ground state.", "The crystal's relaxation moved far from the starting structure.", "The ground state's band edges weren't searched for again with spin–orbit coupling, so its gap with that may be too wide.", "In r²SCAN+rVV10, a gap as narrow as this crystal's is often half the real one, or less."]}, "run_times": {"this_property": ["Our DFT code, r²SCAN+rVV10 single point with density of states (22 atoms, 36 k-points, 288-point k-mesh for the density of states, spin-polarised): 10 min on 16 vCPUs (Intel Xeon)."]}}